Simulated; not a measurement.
{"formula": "ZnSiAsP", "space_group": "I2_12_12_1", "property": "electric field gradients and quadrupole couplings", "method": {"name": "r²SCAN", "program": "dft", "known_error": "In our tests on 74 crystals, 83 quadrupole couplings of various elements lay typically 10% from the measured ones, and within 25% four times in five, though small ones can be far off."}, "notes": ["The gradients are for atoms at rest. Vzz is the tensor's principal value of largest size. A coupling is the size of eQVzz/h, for the isotope's tabulated quadrupole moment Q (Stone, IAEA, INDC(NDS)-0833, 2021).", "The remaining notes are on the crystal's structure and ground state.", "The gap in r²SCAN is typically 20 to 30% too narrow, by our tests."], "caution": "Some of these results are doubtful; see the notes after them.", "structure": {"cell": {"a": 5.471, "b": 5.51, "c": 10.693}, "sites": [["Zn", "4c", 0, 0.25, 0.1175], ["Si", "4c", 0, 0.25, 0.6213], ["As", "4a", 0.2601, 0, 0.25], ["P", "4b", 0.25, 0.5197, 0]], "relaxed_in": "r²SCAN", "starting_structure": "a calculated one from the Materials Project"}, "values": {"sites": {"Zn": {"Vzz_1e21_V_per_m2": -1.33, "asymmetry": 0.88, "isotope": "67Zn", "quadrupole_coupling_size_MHz": 3.93, "highest_NQR_line_MHz": 1.06}, "Si": {"Vzz_1e21_V_per_m2": 0.016, "asymmetry": 0.39}, "As": {"Vzz_1e21_V_per_m2": -13.7, "asymmetry": 0.86, "Vzz_axis": "at 86° to its shortest bond (to Si)", "isotope": "75As", "quadrupole_coupling_size_MHz": 103, "highest_NQR_line_MHz": 57.3}, "P": {"Vzz_1e21_V_per_m2": -5.66, "asymmetry": 0.81}}}, "ground_state": {"method": "r²SCAN", "program": "dft", "energy_above_hull_meV_per_atom": 8, "magnetic_order": "none"}, "notes_on_the_results": {"notes": ["By Löwdin's projections, As's p orbital along the axis of Vzz holds 1.60 electrons, and the two across it 1.21 each on average. These counts move charge from anions to cations, so they compare only between sites with like neighbours, and to about 0.03 electron. They can explain a change of tens of percent in a gradient, but no smaller one.", "Where the asymmetry is near 1, Vzz's sign and axis say little."]}, "run_times": {"this_property": ["r²SCAN single point with electric field gradients (8 atoms, 245 k-points): 7 s on 4 vCPUs (AMD EPYC).", "r²SCAN single point (8 atoms, 245 k-points): 22 s on 4 vCPUs (AMD EPYC).", "Together these used 1.9 vCPU-minutes."]}}